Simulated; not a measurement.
{"series": "Core levels of H-ended (100) faces", "what_changes": "the semiconductor", "about": "These values are gathered from the members' own records, and the series may have further members that aren't given here. A pair of members is compared in the methods that have both. The methods disagree on it if two put it in opposite orders, each by more than any stated margin, and it's otherwise too close to tell if one is within that margin. Signs are counted likewise. A percentage is null where the mean size is within the margin. Agreement between methods doesn't show that they're right.", "quantities": [{"quantity": "shift from the substrate's own line, of a top atom of the substrate's cation, metal or semiconductor, in eV", "methods_and_checks": ["Plane-wave PAW DFT in VASP 6.6.1, as the difference of total energies with and without a core hole, corrected on a surface for the hole's periodic images. Each functional takes the same structure, which r²SCAN+rVV10 in our DFT code relaxed, mostly from a learned potential's proposal. Each element's binding energies are tied to one measured line, so the functionals' agreement on their size shows little, and it's their changes between members that test them. The runs have a frozen core, and on our test molecules r²SCAN's 2p shifts of Al, Si, P and S were on average 6 to 7% larger than all-electron PySCF's, by up to 0.6 eV, and some metals' were off by as large a share or more. A small shift whose initial- and final-state parts nearly cancel can be off by a larger one. A member with unlike atoms of an element gives the sort that its note names. Unless the quantity names an element, that atom can be of another element from one member to the next, as the one that binds comes first. Outside metals each face has its own zero, its vacuum level, so a change of binding energy between faces includes that of their potentials, and spectra wouldn't show it as it stands. Members can differ in their site and coverage, and their own records have the known errors."], "members": [{"member": "diamond(100)-(2×1), with one H on each dimer atom", "note": "1s of C bonded to H and 3 C", "r²SCAN": 0.12, "HSE06": 0.14, "PBEsol": 0.08}, {"member": "Si(100)-(2×1), with one H on each dimer atom", "note": "2p3/2 of Si bonded to H and 3 Si", "r²SCAN": 0.27, "HSE06": 0.27, "PBEsol": 0.22}, {"member": "Si₀.₅Ge₀.₅(100)-(2×1), with one H on each dimer atom", "note": "3d5/2 of Ge bonded to H, 2 Ge and Si", "r²SCAN": 0.22, "HSE06": 0.22, "PBEsol": 0.2}, {"member": "Ge(100)-(2×1), with one H on each dimer atom", "note": "3d5/2 of Ge bonded to H and 3 Ge", "r²SCAN": 0.15, "HSE06": 0.15, "PBEsol": 0.12}, {"member": "GaAs(100)-(2×2), ending in As dimers with one H each", "note": "2p3/2 of Ga bonded to 4 As; its sort is unchecked against measurements", "r²SCAN": 0.07, "HSE06": 0.09, "PBEsol": 0.06}, {"member": "InP(100)-(2×2), ending in P dimers with one H each", "note": "3d5/2 of In bonded to 4 P; its sort is unchecked against measurements", "r²SCAN": 0.09, "HSE06": 0.11, "PBEsol": 0.06}], "agreement": {"margin": 0.1, "all methods": {"on_each_member's_sign": {"agree": 3, "disagree": 0, "too_close_to_tell": 3}, "on_each_pair's_order": {"agree": 5, "disagree": 0, "too_close_to_tell": 10}}, "HSE06 against r²SCAN": {"on_each_member's_sign": {"agree": 4, "disagree": 0, "too_close_to_tell": 2}, "on_each_pair's_order": {"agree": 6, "disagree": 0, "too_close_to_tell": 9}, "mean_difference": 0.01, "mean_absolute_difference_as_percent_of_the_mean_size": 6.5, "mean_absolute_difference_in_changes_between_members_as_percent_of_their_mean_size": null}, "PBEsol against r²SCAN": {"on_each_member's_sign": {"agree": 3, "disagree": 0, "too_close_to_tell": 3}, "on_each_pair's_order": {"agree": 5, "disagree": 0, "too_close_to_tell": 10}, "mean_difference": -0.03, "mean_absolute_difference_as_percent_of_the_mean_size": 19.6, "mean_absolute_difference_in_changes_between_members_as_percent_of_their_mean_size": null}}}, {"quantity": "shift from the substrate's own line, of a top atom of the substrate's anion, in eV", "methods_and_checks": ["Plane-wave PAW DFT in VASP 6.6.1, as the difference of total energies with and without a core hole, corrected on a surface for the hole's periodic images. Each functional takes the same structure, which r²SCAN+rVV10 in our DFT code relaxed, mostly from a learned potential's proposal. Each element's binding energies are tied to one measured line, so the functionals' agreement on their size shows little, and it's their changes between members that test them. The runs have a frozen core, and on our test molecules r²SCAN's 2p shifts of Al, Si, P and S were on average 6 to 7% larger than all-electron PySCF's, by up to 0.6 eV, and some metals' were off by as large a share or more. A small shift whose initial- and final-state parts nearly cancel can be off by a larger one. A member with unlike atoms of an element gives the sort that its note names. Unless the quantity names an element, that atom can be of another element from one member to the next, as the one that binds comes first. Outside metals each face has its own zero, its vacuum level, so a change of binding energy between faces includes that of their potentials, and spectra wouldn't show it as it stands. Members can differ in their site and coverage, and their own records have the known errors."], "members": [{"member": "GaAs(100)-(2×2), ending in As dimers with one H each", "note": "3d5/2 of As bonded to H, As and 2 Ga; its sort is unchecked against measurements", "r²SCAN": 0.81, "HSE06": 0.8, "PBEsol": 0.69}, {"member": "InP(100)-(2×2), ending in P dimers with one H each", "note": "2p3/2 of P bonded to H, P and 2 In; its sort is unchecked against measurements", "r²SCAN": 1.15, "HSE06": 1.12, "PBEsol": 0.98}], "agreement": {"margin": 0.1, "all methods": {"on_each_member's_sign": {"agree": 2, "disagree": 0}, "on_each_pair's_order": {"agree": 1, "disagree": 0}}, "HSE06 against r²SCAN": {"on_each_member's_sign": {"agree": 2, "disagree": 0}, "on_each_pair's_order": {"agree": 1, "disagree": 0}, "mean_difference": -0.02, "mean_absolute_difference_as_percent_of_the_mean_size": 2.0, "mean_absolute_difference_in_changes_between_members_as_percent_of_their_mean_size": 5.9}, "PBEsol against r²SCAN": {"on_each_member's_sign": {"agree": 2, "disagree": 0}, "on_each_pair's_order": {"agree": 1, "disagree": 0}, "mean_difference": -0.145, "mean_absolute_difference_as_percent_of_the_mean_size": 14.8, "mean_absolute_difference_in_changes_between_members_as_percent_of_their_mean_size": 14.7}}}]}